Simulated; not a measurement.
{"formula": "LaAuS2", "space_group": "Pnnm", "property": "large polarons", "method": {"name": "r²SCAN+rVV10, by Fröhlich's model and Feynman's solution of it, from the band masses, the Born charges and the vibrations at Γ, with the response to a field in r²SCAN", "program": "dft", "known_error": "In our tests on six simple semiconductors and halides, the electrons' coupling lay within 20% of the value that follows from measurements in five (listed by Devreese, arXiv:cond-mat/0004497) and was half of it in CuCl (whose measured phonon we took from memory), and holes, edges of d or f bands and compounds of Pb, Bi or Po weren't tested."}, "notes": ["Spin–orbit coupling is left out. Where an edge is made of the levels of Au, other than s levels, it can change that carrier's mass severalfold, and the other values change with the mass.", "Masses are in electron masses, at the polar phonons' energy from each band edge, and α is the Fröhlich coupling. The model leaves out short-range forces, which can trap a carrier whatever its α.", "Here k is in the reciprocal vectors of the cell that is given.", "The remaining notes are on the crystal's structure and ground state.", "The gap in r²SCAN+rVV10 is typically 20 to 30% too narrow, by our tests.", "With spin–orbit coupling a gap in r²SCAN+rVV10 is usually too narrow, so it needn't be nearer the real one than the gap without."], "caution": "Some of these results are doubtful; see the notes after them.", "values": {"electron_frohlich_coupling": null, "electron_polaron_binding_meV": null, "electron_polaron_mass_m_e": null, "hole_frohlich_coupling": null, "hole_polaron_binding_meV": null, "hole_polaron_mass_m_e": null, "mean_longitudinal_polar_phonon_meV": null}, "structure": {"cell": {"a": 6.178, "b": 7.369, "c": 4.428}, "sites": [["La", "2a", 0, 0, 0], ["Au", "2c", 0, 0.5, 0], ["S", "4g", 0.2974, 0.3086, 0]], "relaxed_in": "r²SCAN+rVV10", "starting_structure": "a calculated one from the Alexandria database"}, "ground_state": {"method": "r²SCAN+rVV10", "program": "dft", "energy_above_hull_meV_per_atom": 59, "magnetic_order": "none"}, "notes_on_the_results": {"notes": ["A polar vibration is so soft that the coupling depends on small errors in the forces. The lowest polar one lies at 32 cm⁻¹, and its kinetic energy is 47% La, 38% Au and 15% S. Adding (2.5 meV)² to the square of each vibration's energy changes the coupling by more than our limit of 8%.", "ε∞ is 6.91 and ε₀ is 26.2, and 1/ε∞ − 1/ε₀, as a mean over directions, is 0.104. The longitudinal polar modes that screen most lie between 6 and 40 meV. One mean stands for them only roughly. Of all this, only ε∞ counts as a value.", "Electrons, at the zone-boundary point k = (0, 0.5, 0.5): the conductivity mass is 0.42, and α uses ⟨√m⟩² = 0.42, over 2 bands. Summed over the polar modes, α is 2.00, and with a mean phonon of 18 meV the length √(ħ/2mω) is 22.4 Å. The polaron is bound by 37.4 meV, and its mass is 0.62. The bands' mixing, which is left out, would make the polaron heavier. By direction and band, the masses run from about 0.22 to 0.72 or more, so one mass stands for them only roughly. None of these numbers for the electrons counts as a value, since they rest on that soft vibration.", "Holes, at a point near k = (0.34, 0, 0.26): the conductivity mass is 0.78, and α uses ⟨√m⟩² = 0.79. Summed over the polar modes, α is 2.73, and with a mean phonon of 18 meV the length √(ħ/2mω) is 16.3 Å. The polaron is bound by 51.8 meV, and its mass is 1.4. None of these numbers for the holes counts as a value, since they rest on that soft vibration, and since in r²SCAN+rVV10 another valley at a point near k = (0, 0.5, 0.5), or a flat stretch of the band, lies within 0.05 eV of their edge, and the model leaves that out.", "The remaining notes are on the crystal's structure and ground state.", "An estimate puts this formula's other structure higher. It rests on a stored DFT result in the DFT code's r²SCAN, shifted by a fit to the scale of the DFT code's r²SCAN+rVV10. Only the shift depends on a structure that a learned potential relaxed."]}, "run_times": {"this_property": ["r²SCAN+rVV10 finite-difference Γ-point phonons with their ground state (8 atoms, 72 k-points): 34 s on 16 vCPUs (AMD EPYC).", "r²SCAN DFPT permittivity and Born charges with their ground state (8 atoms, 72 k-points, further k-points of its own for the field's response): 18 s on 16 vCPUs (AMD EPYC).", "r²SCAN+rVV10 single point with band energies, 5 runs (8 atoms, 54 k-points): from 7 s (bands at 1 k-point) to 14 s (bands at 56 k-points) on 4 vCPUs (AMD EPYC), summing to 46 s.", "r²SCAN+rVV10 single point with band energies (8 atoms, 54 k-points, bands at 197 k-points): 8 s on 16 vCPUs (AMD EPYC).", "Together these used 19 vCPU-minutes."]}}